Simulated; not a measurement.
{"material": "amorphous SiO₂/largely crystalline HfO₂ with an oxide layer of 75% Sn and 25% Ti", "family": "dipole layers between amorphous silica and largely crystalline hafnia", "design": {"dopant": "Ti", "codopant": "Sn", "share": 75}, "added_cations_1e14_per_cm2": {"Sn": 5.44, "Ti": 1.81}, "method": "Learned potentials made this structure. NEP89 quenched the two films, and PET-MAD relaxed them, and then, with every mass set to 25 u, melted the middle of the stack at 5000 K, held it at 3200 K for 4.5 ps, cooled it to 1400 K in 9 ps and then to 100 K, and relaxed it. r²SCAN at 500 eV (PAW, Γ point, dipole correction) then relaxed it for up to 12 steps, towards 0.12 eV/Å. Atoms tagged 0 stayed where the potentials put them, and those tagged 2 moved as one body. The undoped stacks' and crystalline oxides' values were calculated beforehand in the DFT code, with the same PAW files. A threshold shift is the vacuum step of a blank, which is the same stack with a layer of HfO₂, less this stack's.", "check_against_measurements": "This method missed its check: for six elements, differences between mean shifts were 0.32 V off, where 0.25 was allowed and predicting no change gives 0.44. That supports a large change's direction, and not its size. The other quantities are unchecked. No measured shift was compared for Sn. Measured with Ti alone, in other stacks: about +0.25 V for 1 nm of its oxide (Maeng et al., Applied Physics Letters 96, 082905, 2010).", "limits": "There is no silicon channel, gate metal or fixed charge, and the layer was put at the interface by hand. The potentials have no explicit long-range electrostatics. PET-MAD's energies favour large dipoles more than r²SCAN's do, so it probably exaggerates differences between layers. The slab's free faces can set its gap. The melt's height is fixed by an assumed volume for each oxide, which the added thickness mostly repeats.", "note": "This is one small glass. Its step scatters from glass to glass by 0.6 to 1.2 V, depending on the layer, so only the mean of many is a prediction. A state's shares are as the DFT code divides it among the atoms, and another division would give other shares.", "zero_of_the_shifts": "The blank only adds HfO₂ to HfO₂, which should shift nothing, yet its vacuum step lies 0.26 ± 0.05 V from that of the stack with no layer, for an unknown cause. So the zero of these shifts is unsure by about that much, and those from the blank were mostly more negative than the measured ones. This layer's mean shift is negative from the blank and positive from the stack with no layer, so the calculation doesn't show which way it moves a threshold.", "threshold_shift_of_all_cells_V": {"mean": -0.177, "standard_error": 0.064, "cells": 120, "mean_from_the_stack_with_no_layer": 0.059}, "r2SCAN": {"vacuum_step_hafnia_less_silica_eV": -1.964, "slab_gap_eV": 3.305, "highest_filled_state_shares": {"O": 0.96, "Si": 0.0, "Hf": 0.04, "Sn": 0.0, "Ti": 0.0}, "lowest_empty_state_shares": {"O": 0.51, "Si": 0.01, "Hf": 0.09, "Sn": 0.26, "Ti": 0.13}, "threshold_shift_V": 0.058, "largest_force_left_eV_per_angstrom": 0.203, "dopants": {"Sn": {"effective_coordination_number": 5.0, "oxygen_bond_angstrom": 2.027, "share_of_its_oxygens_on_Si": 0.3, "share_of_its_oxygens_on_Hf": 0.59}, "Ti": {"effective_coordination_number": 4.5, "oxygen_bond_angstrom": 1.895, "share_of_its_oxygens_on_Si": 0.27, "share_of_its_oxygens_on_Hf": 0.45}}, "Si_O_Si_bridges": 41, "oxygens_on_one_Si": 13, "O_O_bonds": 0}, "structure_from_the_learned_potentials": {"cell_angstrom": [10.5, 10.5, 29.0], "elements": "O O O O O Si O Si O O O O Si O Si O Si O Si O O O O Si O Si Si Si O Si O O O Si O Si Si O Si Si O O Si O O Si O Si O O O O O O O Si Si O O O O Si O O O O O O Si O O Si O Hf O O O O Hf Hf O O Hf O O Hf O O Hf O Hf O O O O O Hf O Hf O O O O O O O Hf O O O Hf Hf Hf O O Hf O Hf Hf O O O Hf Hf Hf O O O O O O Hf Hf Hf O O Hf O O O O O O Hf Sn Sn O Sn O O O O O O Sn Sn O Sn O O O Ti Ti O O O O O", "tags": "000101110101011001100000000101101110000000101101110011000101111110111101122221211211221121212222121122221221211221121212221111222112111211111212111111111111111111111111", "positions_angstrom": [[1.98, 3.914, 7.833], [7.871, 2.614, 7.951], [5.545, 5.747, 6.455], [4.001, 2.526, 10.329], [4.013, 0.08, 5.875], [0.828, 0.937, 11.972], [3.708, 5.187, 10.166], [1.245, 5.617, 11.447], [9.98, 6.447, 5.073], [8.885, 1.911, 14.773], [4.756, 4.007, 8.223], [7.592, 0.415, 12.278], [0.583, 4.335, 8.563], [6.633, 9.285, 10.223], [3.659, 1.317, 11.323], [0.914, 9.46, 8.813], [7.845, 2.907, 6.336], [9.99, 1.724, 12.322], [1.943, 0.095, 9.403], [8.814, 4.104, 5.815], [8.344, 1.584, 5.5], [6.611, 7.559, 8.132], [1.002, 4.284, 5.419], [5.262, 9.753, 6.491], [1.362, 9.98, 6.299], [8.335, 0.04, 6.023], [10.143, 5.045, 5.914], [8.434, 1.726, 11.865], [5.351, 8.254, 5.868], [7.453, 4.398, 11.314], [2.285, 1.881, 12.248], [2.798, 0.661, 8.127], [4.787, 0.872, 12.339], [7.277, 9.408, 11.726], [1.899, 4.45, 12.376], [9.176, 7.733, 5.712], [5.084, 4.227, 6.653], [10.095, 8.07, 7.008], [2.203, 3.553, 6.245], [0.196, 9.522, 7.364], [6.27, 3.27, 6.085], [4.989, 9.603, 8.078], [2.227, 3.252, 13.404], [9.394, 0.018, 7.278], [8.451, 1.638, 10.238], [4.645, 3.941, 9.82], [2.123, 1.965, 5.94], [3.853, 6.622, 10.908], [3.188, 8.636, 13.498], [6.014, 4.136, 10.62], [6.756, 10.362, 6.362], [8.835, 9.25, 5.094], [2.281, 6.876, 11.27], [5.786, 7.891, 17.506], [10.26, 2.956, 8.735], [2.582, 0.539, 6.527], [6.294, 7.138, 6.585], [3.151, 10.483, 10.522], [7.734, 7.048, 5.904], [4.756, 6.453, 12.22], [8.478, 4.269, 10.044], [8.076, 3.43, 17.752], [7.527, 5.811, 12.088], [10.431, 6.108, 12.224], [0.886, 0.907, 10.346], [10.331, 5.324, 7.516], [3.641, 3.378, 14.083], [0.846, 5.033, 9.987], [8.749, 2.866, 9.256], [7.759, 3.127, 12.298], [3.7, 4.014, 5.837], [5.694, 8.536, 9.12], [6.212, 0.822, 17.585], [1.655, 7.359, 22.399], [5.152, 0.676, 23.927], [10.404, 0.989, 22.1], [5.151, 3.483, 23.865], [0.421, 7.378, 17.647], [8.655, 2.109, 22.394], [4.324, 0.622, 16.563], [6.006, 4.776, 14.149], [1.652, 0.676, 23.922], [3.216, 6.016, 19.853], [4.0, 5.168, 16.472], [5.156, 8.736, 23.873], [5.155, 7.36, 22.403], [1.577, 9.922, 20.114], [2.333, 1.954, 19.99], [3.405, 10.025, 23.498], [7.248, 3.198, 19.177], [10.406, 10.027, 23.496], [3.949, 2.515, 17.057], [3.404, 0.99, 22.107], [8.655, 5.924, 23.924], [5.15, 5.922, 23.926], [6.908, 8.768, 21.922], [9.741, 9.91, 20.106], [10.404, 6.242, 22.105], [5.015, 3.702, 15.517], [0.614, 10.466, 15.734], [1.653, 5.923, 23.92], [3.404, 6.243, 22.104], [1.651, 3.483, 23.859], [6.904, 6.244, 22.111], [7.853, 9.689, 19.168], [3.398, 3.513, 21.909], [10.402, 4.772, 23.489], [5.362, 9.756, 19.83], [10.404, 8.763, 21.918], [8.702, 1.154, 20.367], [6.781, 0.916, 19.527], [3.4, 4.773, 23.491], [5.153, 2.109, 22.398], [9.182, 4.594, 17.9], [7.812, 7.12, 14.36], [6.906, 10.026, 23.503], [1.106, 2.586, 17.293], [1.653, 2.108, 22.391], [6.896, 8.236, 15.836], [1.657, 8.734, 23.868], [8.653, 3.485, 23.863], [10.399, 3.514, 21.906], [3.48, 0.246, 20.093], [1.808, 8.629, 18.535], [6.564, 8.14, 19.366], [10.424, 9.739, 18.251], [6.902, 3.517, 21.912], [6.904, 0.994, 22.113], [8.656, 8.735, 23.876], [7.29, 6.054, 19.077], [8.178, 9.855, 15.839], [6.902, 4.774, 23.495], [6.284, 4.742, 20.11], [2.54, 3.15, 18.435], [8.894, 7.696, 20.163], [8.659, 0.677, 23.924], [9.321, 6.466, 18.518], [1.856, 4.848, 19.094], [3.372, 7.309, 18.363], [5.319, 7.231, 14.938], [0.073, 8.14, 14.607], [3.413, 8.767, 21.917], [1.714, 7.351, 20.264], [8.655, 7.362, 22.404], [3.984, 7.11, 16.449], [9.941, 8.933, 16.425], [2.486, 8.415, 16.16], [7.42, 1.326, 15.95], [8.809, 1.985, 17.403], [3.192, 0.293, 14.873], [3.258, 10.262, 18.101], [4.515, 7.711, 9.886], [5.084, 1.731, 20.328], [8.454, 7.588, 17.101], [4.716, 9.896, 13.648], [9.357, 7.39, 13.152], [5.641, 1.715, 15.129], [0.055, 1.918, 15.822], [6.935, 3.548, 16.594], [6.214, 8.811, 12.818], [1.038, 2.838, 14.359], [6.145, 6.322, 13.393], [1.87, 9.386, 14.454], [1.052, 10.159, 12.881], [5.525, 9.73, 15.482], [4.516, 4.445, 19.405], [5.206, 6.86, 20.371], [8.68, 8.606, 11.789]]}, "structure_after_r2SCAN": {"cell_angstrom": [10.5, 10.5, 29.0], "elements": "O O O O O Si O Si O O O O Si O Si O Si O Si O O O O Si O Si Si Si O Si O O O Si O Si Si O Si Si O O Si O O Si O Si O O O O O O O Si Si O O O O Si O O O O O O Si O O Si O Hf O O O O Hf Hf O O Hf O O Hf O O Hf O Hf O O O O O Hf O Hf O O O O O O O Hf O O O Hf Hf Hf O O Hf O Hf Hf O O O Hf Hf Hf O O O O O O Hf Hf Hf O O Hf O O O O O O Hf Sn Sn O Sn O O O O O O Sn Sn O Sn O O O Ti Ti O O O O O", "tags": "000101110101011001100000000101101110000000101101110011000101111110111101122221211211221121212222121122221221211221121212221111222112111211111212111111111111111111111111", "positions_angstrom": [[1.98, 3.914, 7.833], [7.871, 2.614, 7.951], [5.545, 5.747, 6.455], [3.889, 2.568, 10.284], [4.013, 0.08, 5.875], [0.748, 0.9, 11.889], [3.644, 5.2, 10.125], [1.208, 5.616, 11.432], [9.98, 6.447, 5.073], [8.727, 1.802, 14.671], [4.756, 4.007, 8.223], [7.528, 0.437, 12.252], [0.583, 4.335, 8.563], [6.501, 9.256, 10.293], [3.572, 1.361, 11.276], [0.914, 9.46, 8.813], [7.845, 2.907, 6.336], [9.946, 1.72, 12.286], [1.92, 0.106, 9.382], [8.814, 4.104, 5.815], [8.344, 1.584, 5.5], [6.611, 7.559, 8.132], [1.002, 4.284, 5.419], [5.262, 9.753, 6.491], [1.362, 9.98, 6.299], [8.335, 0.04, 6.023], [10.143, 5.045, 5.914], [8.389, 1.724, 11.848], [5.351, 8.254, 5.868], [7.416, 4.382, 11.282], [2.172, 1.857, 12.207], [2.798, 0.661, 8.127], [4.726, 0.986, 12.278], [7.155, 9.423, 11.786], [1.863, 4.446, 12.353], [9.176, 7.733, 5.712], [5.084, 4.227, 6.653], [10.095, 8.07, 7.008], [2.203, 3.553, 6.245], [0.196, 9.522, 7.364], [6.27, 3.27, 6.085], [4.989, 9.603, 8.078], [2.073, 3.204, 13.348], [9.394, 0.018, 7.278], [8.423, 1.643, 10.223], [4.593, 3.958, 9.809], [2.123, 1.965, 5.94], [3.786, 6.639, 10.846], [3.16, 8.765, 13.415], [5.949, 4.144, 10.645], [6.756, 10.362, 6.362], [8.835, 9.25, 5.094], [2.231, 6.884, 11.272], [5.556, 7.699, 17.405], [10.26, 2.956, 8.735], [2.582, 0.539, 6.527], [6.294, 7.138, 6.585], [3.094, 10.493, 10.524], [7.734, 7.048, 5.904], [4.746, 6.486, 12.117], [8.432, 4.272, 10.014], [7.874, 3.265, 17.63], [7.526, 5.789, 12.088], [10.375, 6.055, 12.194], [0.835, 0.937, 10.271], [10.331, 5.324, 7.516], [3.485, 3.23, 14.038], [0.828, 5.037, 9.974], [8.747, 2.865, 9.246], [7.734, 3.133, 12.273], [3.7, 4.014, 5.837], [5.657, 8.52, 9.113], [6.007, 0.706, 17.467], [1.376, 7.208, 22.24], [4.873, 0.525, 23.768], [10.125, 0.839, 21.941], [4.872, 3.332, 23.706], [0.171, 7.219, 17.454], [8.376, 1.958, 22.235], [4.078, 0.462, 16.556], [5.84, 4.563, 14.008], [1.373, 0.526, 23.763], [2.955, 5.865, 19.699], [3.879, 5.06, 16.33], [4.877, 8.585, 23.714], [4.877, 7.209, 22.244], [1.278, 9.745, 19.974], [2.052, 1.767, 19.877], [3.126, 9.874, 23.339], [6.994, 3.069, 19.026], [10.127, 9.876, 23.337], [3.809, 2.394, 16.976], [3.125, 0.84, 21.948], [8.376, 5.773, 23.765], [4.871, 5.772, 23.767], [6.63, 8.617, 21.762], [9.506, 9.804, 19.953], [10.125, 6.092, 21.945], [4.828, 3.552, 15.434], [0.422, 10.336, 15.607], [1.374, 5.772, 23.761], [3.125, 6.092, 21.945], [1.372, 3.332, 23.7], [6.625, 6.093, 21.952], [7.608, 9.549, 19.064], [3.119, 3.362, 21.75], [10.123, 4.621, 23.33], [5.101, 9.589, 19.686], [10.125, 8.612, 21.759], [8.447, 1.043, 20.216], [6.526, 0.766, 19.398], [3.122, 4.622, 23.331], [4.874, 1.958, 22.238], [8.94, 4.462, 17.741], [7.629, 6.971, 14.337], [6.627, 9.875, 23.343], [0.952, 2.416, 17.173], [1.374, 1.957, 22.232], [6.665, 8.131, 15.728], [1.379, 8.583, 23.709], [8.374, 3.334, 23.704], [10.12, 3.363, 21.747], [3.211, 0.038, 19.989], [1.523, 8.455, 18.376], [6.343, 7.979, 19.241], [10.157, 9.572, 18.091], [6.624, 3.366, 21.752], [6.626, 0.843, 21.954], [8.377, 8.584, 23.717], [7.052, 5.892, 18.933], [7.943, 9.743, 15.695], [6.624, 4.623, 23.336], [6.03, 4.604, 19.956], [2.359, 2.981, 18.355], [8.624, 7.514, 20.023], [8.38, 0.526, 23.765], [9.086, 6.328, 18.374], [1.614, 4.673, 18.954], [3.096, 7.14, 18.202], [5.148, 7.038, 14.84], [-0.161, 8.033, 14.452], [3.134, 8.616, 21.758], [1.432, 7.179, 20.1], [8.377, 7.212, 22.245], [3.795, 7.006, 16.322], [9.714, 8.801, 16.236], [2.278, 8.274, 16.005], [7.255, 1.201, 15.83], [8.613, 1.827, 17.316], [2.956, 0.305, 14.856], [2.977, 10.095, 18.005], [4.425, 7.7, 9.794], [4.796, 1.564, 20.169], [8.195, 7.508, 17.023], [4.628, 10.129, 13.691], [9.112, 7.19, 13.04], [5.461, 1.439, 14.945], [-0.088, 1.792, 15.677], [6.753, 3.336, 16.434], [6.123, 8.96, 12.97], [0.859, 2.863, 14.299], [6.003, 6.158, 13.377], [1.737, 9.298, 14.323], [0.931, 10.096, 12.764], [5.156, 9.494, 15.55], [4.258, 4.29, 19.263], [4.941, 6.708, 20.215], [8.523, 8.57, 11.819]]}, "run_times": ["melt and quench of 2 cells with the learned potential PET-MAD, 64 runs (168 atoms): 2,033 to 5,583 s each on 4 vCPUs (AMD EPYC, Intel Xeon).", "r²SCAN relaxation, 127 runs (168 atoms): 109 to 1,089 s each on 16 vCPUs (AMD EPYC, Intel Xeon).", "HSE06 single point, 3 runs (168 atoms): 490 to 1,494 s each on 16 vCPUs (AMD EPYC, Intel Xeon)."]}